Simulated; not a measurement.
{"formula": "Mg4In5Ga", "space_group": "P4/mmm", "property": "electric field gradients and quadrupole couplings", "method": {"name": "r²SCAN", "program": "dft", "known_error": "In our tests on 74 crystals, 83 quadrupole couplings of various elements lay typically 10% from the measured ones, and within 25% four times in five, though small ones can be far off."}, "notes": ["The gradients are for atoms at rest. Vzz is the tensor's principal value of largest size. A coupling is the size of eQVzz/h, for the isotope's tabulated quadrupole moment Q (Stone, IAEA, INDC(NDS)-0833, 2021). A site's number counts its element's sites in the structure's order.", "Spin–orbit coupling is left out, which can move the gradients at and beside In. In our tests it moved some heavy elements' by next to nothing, and Bi's in Bi₂Se₃ by over half."], "values": {"sites": {"Mg1": {"Vzz_1e21_V_per_m2": 0.09, "asymmetry": 0.0, "isotope": "25Mg", "quadrupole_coupling_size_MHz": 0.412, "highest_NQR_line_MHz": 0.124}, "Mg2": {"Vzz_1e21_V_per_m2": 0.13, "asymmetry": 0.0, "isotope": "25Mg", "quadrupole_coupling_size_MHz": 0.621, "highest_NQR_line_MHz": 0.186}, "In1": {"Vzz_1e21_V_per_m2": -4.26, "asymmetry": 0.0, "isotope": "115In", "quadrupole_coupling_size_MHz": 79.5, "highest_NQR_line_MHz": 13.2}, "In2": {"Vzz_1e21_V_per_m2": -4.5, "asymmetry": 0.0, "isotope": "115In", "quadrupole_coupling_size_MHz": 84.0, "highest_NQR_line_MHz": 14.0}, "In3": {"Vzz_1e21_V_per_m2": -1.22, "asymmetry": 0.0, "isotope": "115In", "quadrupole_coupling_size_MHz": 22.8, "highest_NQR_line_MHz": 3.79}, "Ga": {"Vzz_1e21_V_per_m2": -1.11, "asymmetry": 0.0, "Vzz_axis": "along c", "isotope": "69Ga", "quadrupole_coupling_size_MHz": 4.6, "highest_NQR_line_MHz": 2.3}}}, "structure": {"cell": {"a": 3.226, "c": 21.667}, "sites": [["Mg", "2g", 0, 0, 0.1007], ["Mg", "2g", 0, 0, 0.3007], ["In", "1c", 0.5, 0.5, 0], ["In", "2h", 0.5, 0.5, 0.2008], ["In", "2h", 0.5, 0.5, 0.4021], ["Ga", "1b", 0, 0, 0.5]], "relaxed_in": "r²SCAN", "starting_structure": "a calculated one from the Alexandria database"}, "ground_state": {"method": "r²SCAN", "program": "dft", "energy_above_hull_meV_per_atom": 42, "magnetic_order": "none"}, "notes_on_the_results": {"notes": ["By Löwdin's projections, Ga's p orbital along the axis of Vzz holds 0.59 electrons, and the two across it 0.56 each on average. These counts move charge from anions to cations, so they compare only between sites with like neighbours, and to about 0.03 electron. In our tests an imbalance of under 0.2 electron followed the gradient poorly.", "At Mg1, Mg2, In1, In2 and In3, a coarser mesh of k-points may change the gradient by up to a quarter, or by 0.04 × 10²¹ V/m² where it is small."]}, "run_times": {"this_property": ["r²SCAN single point with electric field gradients (10 atoms, 1,764 k-points): 10 s on 16 vCPUs (AMD EPYC).", "r²SCAN single point with electric field gradients (10 atoms, 784 k-points): 45 s on 4 vCPUs (Intel Xeon).", "r²SCAN single point (10 atoms, 484 k-points): 24 s on 4 vCPUs (Intel Xeon).", "Together these used 7.3 vCPU-minutes."]}}